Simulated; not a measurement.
{"formula": "K4Ru2OCl10", "space_group": "I4/mmm", "property": "point defect", "of": {"defect": "Ru vacancy"}, "method": {"name": "r²SCAN+rVV10 supercell at one k-point, searched from several starting structures in PBEsol, corrected for its size, and set against HSE06's band edges", "program": "VASP 6.6.1, with our DFT code for the band edges and the permittivity, and pydefect 0.10.1 for the correction"}, "notes": ["Charges from +2 to −4 were calculated, in a supercell of 51 atoms whose images lie 9.8 Å apart. There, at one mean-value k-point, away from Γ, VASP relaxed 18 defect structures with PBEsol, and then, with r²SCAN+rVV10, the best at each charge that the defect held. A relaxation stops, often at its first step in the second functional, once it is predicted to gain under 4 meV more in the first or 8 meV in the second, and that gain is counted. One that runs out of steps may have up to 50 meV left. The size correction (after Kumagai and Oba) uses a static permittivity of 6.5 to 8.0 by axis.", "Only the nearest neighbours are listed, so longer bonds may be left out."], "caution": "Some of these results are doubtful; see the notes after them.", "values": {"stable_charges": null, "transition_levels": null, "formation_energy_with_fermi_level_at_valence_band_top_eV": null, "formation_energy_with_fermi_level_in_mid_gap_eV": null}, "structure": {"cell": {"a": 7.055, "c": 16.827}, "sites": [["K", "4c", 0, 0.5, 0], ["K", "4d", 0, 0.5, 0.25], ["Ru", "4e", 0, 0, 0.1059], ["O", "2a", 0, 0, 0], ["Cl", "4e", 0, 0, 0.2436], ["Cl", "16m", 0.2381, 0.2381, 0.114]], "relaxed_in": "r²SCAN+rVV10", "starting_structure": "a calculated one from the Materials Project"}, "ground_state": {"method": "r²SCAN+rVV10", "program": "our DFT code", "energy_above_hull_meV_per_atom": 0, "magnetic_order": "none"}, "notes_on_the_results": {"notes": ["The band edges are HSE06's, by our DFT code, 1.6 eV apart. Aligned by the mean electrostatic potential, HSE06's valence-band top lies 0.77 eV below r²SCAN+rVV10's, and its conduction-band bottom 0.08 eV above r²SCAN+rVV10's, whose gap is 0.72 eV with the supercell's settings. Unless it is said below, a deep level stays put while those edges move, so its depth changes by that edge's shift.", "The defect's levels aren't settled, since at a charge of +2 and −3 a run didn't finish or didn't settle.", "The study goes on without counting those runs of the defect, so none of the numbers below is settled. That leaves no calculated state at a charge of +2, though one there may be stable. It may lie far lower, so any formation energy below may be far too high, and any charge beyond those that were calculated is a guess. As the Fermi level rises through the gap, the defect's charge goes from +1 to −1. (+1/−1) lies 1.01 eV above the valence-band top and 0.55 eV below the conduction-band bottom. It takes more than one electron at once (negative U), and there the charge 0 lies 0.23 eV higher.", "At a charge of −1, with one unpaired electron and 71% of the atoms' spin on one Ru and one O, one Cl atom nearby moves 2.8 Å away from the site, and then has 4 K at 3.09 to 3.36 Å and 7 Cl at 3.28 to 3.75 Å, while one other Cl atom moves 2.0 Å towards the site, and 3 atoms have between them formed 2 Cl–Cl bonds of 2.29 Å. At a charge of +1, with one unpaired electron and 90% of the atoms' spin on five Ru, one Cl atom nearby moves 1.7 Å towards the site, and then has 4 Cl at 2.28 to 2.30 Å and 1 O at 2.73 Å.", "Formation energy, not settled: 5.30 eV with the Fermi level in mid-gap (4.52 eV at the valence-band top and 4.98 eV at the conduction-band bottom), with a chemical potential, counted from the element at 0 K, of −0.07 eV for Ru, in equilibrium with solid KCl from the Materials Project, solid RuO₂ from the Materials Project and solid K₃Ru₂Cl₉ (structure by analogy). By these energies the crystal can't form from Cl₂ and O₂ at 1000 K and 1 bar (−1.20 eV for Cl and −1.10 eV for O), so the growth that needs the least of those gases is taken, whether or not it is the best.", "At a charge of −1 the defect can capture a hole from the valence-band top, which frees 0.79 eV. Its luminescence isn't settled, since its levels aren't, so these numbers are only for information. The atoms then rearrange, by 17.6 amu^½ Å in mass-weighted distance, and give 0.18 eV to phonons, so the emission peaks at 0.60 eV. Of that relaxation, 0.09 eV is the correction for the cell's size, mostly for the ions' polarisation beyond it. The motion and its forces are only those within the cell. An atom moves by 1.5 Å or more, so that distance is too long if a like site lies nearer. By the forces that set off that motion, the phonons' mean energy is 51 meV, and so the Huang–Rhys factor is 3.6. That makes the band 0.23 eV wide at half its height in the cold, and 0.26 eV at 300 K. The two states' parabolas cross 0.49 eV up, which is the classical barrier to capture without light. Any error in HSE06's gap passes into these energies. This capture is at the level (0/−1), 0.79 eV above the valence-band top and 0.78 eV below the conduction-band bottom. That isn't among the levels above, since the state at a charge of 0 misses being stable by 0.23 eV where it comes nearest. In that state, one Cl atom nearby moves 1.8 Å, into the empty site, and then has 2 Cl at 2.27 to 2.30 Å and 1 O at 2.72 Å.", "At a charge of −3 at least one starting structure didn't settle, or rearranged the whole cell, and is left out.", "The remaining notes are on the crystal's structure and ground state.", "At its size, the gap in r²SCAN+rVV10 is typically 20 to 40% too narrow, by our tests, and can be under half the real one."], "on_the_method": {"known_error": "This sort of defect wasn't checked systematically, but donors' levels deeper than 0.1 eV were 0.4 eV from measured ones on average, and anion vacancies' 0.6 eV; formation energies were 0.5 eV off for Schottky and Frenkel pairs, nearly all in halides, and a like calculation of neutral oxygen vacancies was 0.8 eV off."}}, "run_times": {"this_property": ["Our DFT code, r²SCAN single point, 2 runs (17 atoms): 10 s (32 k-points) and 21 s (147 k-points) on 4 vCPUs (AMD EPYC).", "Our DFT code, r²SCAN single point with band energies (17 atoms, 75 k-points, bands at 36 k-points): 9 s on 16 vCPUs (AMD EPYC).", "Our DFT code, r²SCAN single point with band energies (17 atoms, 75 k-points, bands at 14 k-points): 19 s on 4 vCPUs (AMD EPYC).", "Our DFT code, HSE06 single point with band energies (17 atoms, 32 k-points, bands at 1 k-point): 99 s on 16 vCPUs (AMD EPYC).", "Our DFT code, r²SCAN single point with band energies (17 atoms, 75 k-points, bands at 4 k-points): 17 s on 4 vCPUs (Intel Xeon).", "Our DFT code, r²SCAN DFPT Γ-point phonons, permittivity and Born charges with their ground state (17 atoms, 147 k-points, further k-points of its own for the field's response): 84 s on 16 vCPUs (AMD EPYC).", "pydefect, finite-size charge corrections, 21 runs: 2 to 3 s each on 4 vCPUs (AMD EPYC), summing to 47 s.", "Its runs, timed or not, include those on the perfect crystal, and any on an element, but not those behind its hull of competing phases."]}}